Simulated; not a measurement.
{"formula": "Sr2ScSbO6", "space_group": "P2_1/c", "property": "point defect", "of": {"defect": "Zr on Sc's site"}, "method": {"name": "HSE06 supercell at one k-point, with the atoms held where r²SCAN left them after a search in PBEsol, and corrected for its size", "program": "VASP 6.6.1, with our DFT code for the band gap and the permittivities, and pydefect 0.10.1 for the correction"}, "notes": ["Charges from +1 to −1 were calculated, in a supercell of 80 atoms whose images lie 11.4 Å apart. There, at one mean-value k-point, away from Γ, VASP relaxed eleven defect structures with PBEsol, and then, with r²SCAN, the best at each charge that the defect held. A relaxation stops, often at its first step in the second functional, once it is predicted to gain under 4 meV more in the first or 8 meV in the second, and that gain is counted. One that runs out of steps may have up to 50 meV left. The size correction (after Kumagai and Oba) uses a static permittivity of 18 to 21 by axis.", "Where Zr has a partly filled d or f shell, its levels are less sure, since its structures and spins come from semilocal functionals, and a hybrid too can misplace such a shell.", "Each charge's spin was chosen at a k-point that splits degenerate levels, and in PBEsol unless another came close there, so a higher one may be the true one. Only the nearest neighbours are listed, so longer bonds may be left out.", "The remaining notes are on the crystal's structure and ground state.", "The gap in r²SCAN is typically 20 to 30% too narrow, by our tests."], "caution": "Some of these results are doubtful; see the notes after them.", "structure": {"cell": {"a": 5.7, "b": 5.689, "c": 9.848, "beta": 125.3}, "sites": [["Sr", "4e", 0.254, 0.0167, 0.7503], ["Sc", "2a", 0, 0, 0], ["Sb", "2d", 0.5, 0, 0.5], ["O", "4e", 0.2001, 0.0074, 0.2568], ["O", "4e", 0.2641, 0.7212, 0.0296], ["O", "4e", 0.3098, 0.2333, 0.0297]], "relaxed_in": "r²SCAN", "starting_structure": "a calculated one from the Materials Project"}, "values": {"host_band_gap_eV": 5.71, "stable_charges": null, "transition_levels": [{"charges": "+1/-1", "above_valence_band_eV": null, "below_conduction_band_eV": null}]}, "ground_state": {"method": "r²SCAN", "program": "our DFT code", "energy_above_hull_meV_per_atom": 0, "magnetic_order": "none"}, "notes_on_the_results": {"notes": ["VASP then ran HSE06 on four of the defect's structures and on the perfect cell, with the atoms held. Those are the states that were stable in r²SCAN or might become so, with any other spin that lay lowest in PBEsol but that neither of the two could hold, and the hybrid hasn't tested any other charge. The valence-band top is the perfect cell's highest level, moved by r²SCAN's step from its k-point to the true top, and the gap of 5.7 eV is HSE06's by our DFT code. These values leave out spin–orbit coupling, which hardly changes the ground state's gap.", "As the Fermi level rises through the gap, the defect's charge seems to go from +1 to −1. (+1/−1) isn't settled: at a charge of 0, the study in r²SCAN, with self-interaction taken out, traps its electron, and the hybrid binds it less than that study does, and by under 0.6 eV if at all, on a structure from that study. Whatever that state's energy, the charges +1 and −1 cross 4.83 eV above the valence-band top and 0.88 eV below the conduction-band bottom, so the donor level is at least that deep. The charge of −1 may not be stable at all, since the state at a charge of 0 may lie lower.", "Counting from the valence-band top, the study from r²SCAN's energies, in the same gap, has (+1/0) at 4.77 eV; (0/−1) at 4.89 eV. That study's energy at a charge of 0 isn't plain r²SCAN's, whose self-interaction tends to spread a carrier. The trapped electron's energy is taken from its orbital, as calculated in the same structure without that carrier. Not all of that study's levels are settled.", "At a charge of +1, it has 6 O at 2.08 Å, where Sc had 6 O at 2.09 Å. At a charge of −1, it has 6 O at 1.93 to 2.11 Å, where Sc had 6 O at 2.09 Å.", "With self-interaction taken out, the study in r²SCAN traps an electron 0.93 eV from the conduction-band bottom, at a charge of 0. Methods can differ by half an eV or more on such a carrier, even on one structure.", "These further numbers aren't settled. A state at a charge of 0 isn't counted, since a carrier is bound less than in r²SCAN with its self-interaction taken out. If it is counted, then by HSE06's own states, at +1, 0 and −1, the metastable (+1/0) lies 0.50 eV below the conduction-band bottom.", "HSE06 often makes so wide a gap too narrow, by a few tenths of an eV or, in the widest, by over 2 eV, so levels may lie further from one edge or both than is given, and one just inside the true gap may be missed."], "on_the_method": {"known_error": "Twenty donors' levels were 0.13 eV from measured ones on average, but the eight deeper than 0.1 eV were 0.3 off and the worst 1.2."}}, "run_times": {"this_property": ["Our DFT code, r²SCAN single point (20 atoms, 36 k-points): 11 s on 4 vCPUs (Intel Xeon 6975P-C).", "Our DFT code, HSE06 single point with band energies (20 atoms, 24 k-points, bands at 3 k-points): 95 s on 16 vCPUs (Intel Xeon).", "Our DFT code, r²SCAN single point with band energies (20 atoms, 80 k-points, bands at 4 k-points): 30 s on 4 vCPUs (Intel Xeon).", "Our DFT code, r²SCAN DFPT Γ-point phonons, permittivity and Born charges with their ground state (20 atoms, 36 k-points, further k-points of its own for the field's response): 43 s on 16 vCPUs (AMD EPYC).", "pydefect, finite-size charge corrections, 16 runs: 2 to 3 s each on 4 vCPUs, summing to 34 s.", "Its runs, timed or not, include those on the perfect crystal, and the semilocal search for the defect's structures."]}}